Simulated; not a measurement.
{"formula": "BaPt2CuGa4", "space_group": "R-3m", "property": "relaxed structure and formation energy", "method": {"name": "r²SCAN", "program": "our DFT code", "known_error": "On alloys and other crystals with few anions or none in our tests, it missed measured formation enthalpies by 0.05 eV per atom and volumes by 1.5% on average. Its competing phases and elements may have used any of our builds. Put on one zero, their energies agreed within 0.13 meV per atom in nine of ten, but about one magnetic run in fifty ended in another state."}, "notes": ["A learned potential took the relaxation's first steps, and DFT finished it. No distortion of lower symmetry was looked for, except any that an order of spins or orbitals brings, so the crystal may be unstable against one.", "The values with spin–orbit coupling rest on a further run, with no atom moved. All the others leave it out. In our tests on six compounds, our DFT code and VASP differed by 0.01 eV per atom on average in the coupling's effect on the formation energy.", "The hull is built from a list of measured and predicted phases of these elements, in the same method. Most of those were relaxed by a learned potential and then loosely by DFT, which in a few left the potential's cell as it was.", "In our tests the cohesive energies of 22 transition metals missed by 0.4 eV per atom on average, and a compound carries its elements' errors in proportion.", "The states at the Fermi level are averaged over about 0.1 eV.", "A label such as Ga1 counts that element's sites, in the structure's order.", "The formation energy is relative to bcc Ba, fcc Pt, fcc Cu and α-Ga.", "Our list of phases has no other structure of this formula, so none was compared."], "structure": {"cell": {"a": 4.295, "c": 28.919}, "sites": [["Ba", "3a", 0, 0, 0], ["Pt", "6c", 0, 0, 0.2251], ["Cu", "3b", 0, 0, 0.5], ["Ga", "6c", 0, 0, 0.1334], ["Ga", "6c", 0, 0, 0.4112]], "relaxed_in": "r²SCAN", "before_relaxation": {"source": "a calculated one from the Alexandria database", "space_group": "R-3m", "cell": {"a": 4.343, "c": 29.09}, "sites": [["Ba", "3a", 0, 0, 0], ["Pt", "6c", 0, 0, 0.226], ["Cu", "3b", 0, 0, 0.5], ["Ga", "6c", 0, 0, 0.1336], ["Ga", "6c", 0, 0, 0.41]]}}, "values": {"formation_energy_eV_per_atom": -0.568, "energy_above_hull_meV_per_atom": 100, "cohesive_energy_eV_per_atom": 4.15, "band_gap_eV": 0.0, "states_at_fermi_level_per_eV_per_atom": 0.4, "unenhanced_sommerfeld_coefficient_mJ_per_K2_per_mol_of_atoms": 0.94, "density_g_per_cm3": 9.38, "volume_Å3_per_atom": 19.25, "magnetic_order": "none", "formation_energy_with_spin_orbit_eV_per_atom": -0.553, "band_gap_with_spin_orbit_eV": 0.0, "states_at_fermi_level_with_spin_orbit_per_eV_per_atom": 0.4, "dimensions_of_bonding": 3, "is_polar": false, "nearest_neighbours_Å": {"Cu–Ga": 2.57, "Pt–Ga": 2.58, "Ba–Ga": 3.35}, "neighbours": {"Ba": "6 Ga at 3.35 Å [octahedron, angles 80 to 100°]", "Pt": "7 Ga (3 at 2.58, 3 at 2.63 and 1 at 2.65 Å) and 3 Cu at 3.00 Å", "Cu": "8 Ga (2 at 2.57 and 6 at 2.66 Å) and 6 Pt at 3.00 Å", "Ga1": "4 Pt (3 at 2.58 and 1 at 2.65 Å), 3 Cu at 2.66 Å and 3 Ga at 2.96 Å", "Ga2": "1 Cu at 2.57 Å, 3 Pt at 2.63 Å, 3 Ga at 2.96 Å and 3 Ba at 3.35 Å"}, "shortest_distances_of_other_pairs_Å": {"Ba–Pt": 3.99}, "lowest_mixture_of_other_formulas": [{"formula": "BaPt2Ga4", "space_group": "Pnma", "share_of_atoms": 0.729, "formation_energy_eV_per_atom": -0.76, "structure_is_by_analogy": true}, {"formula": "Cu3Ga", "space_group": "P6_3/mmc", "share_of_atoms": 0.167, "formation_energy_eV_per_atom": -0.105, "structure_is_from": "the Materials Project"}, {"formula": "BaPt2Ga2", "space_group": "P2_1/c", "share_of_atoms": 0.104, "formation_energy_eV_per_atom": -0.92, "structure_is_from": "the Materials Project"}], "energy_above_that_mixture_meV_per_atom": 100}, "notes_on_the_results": {"notes": ["No lower state came from starting with parallel or opposed spins."]}, "run_times": {"relaxation_and_ground_state": ["The learned potential PET-MAD, first guess at the structure, which DFT may not use (8 atoms): 15 s on 4 vCPUs (AMD EPYC).", "Our DFT code, r²SCAN single point, 7 runs (8 atoms): from 5 s (256 k-points, light settings) to 33 s (256 k-points, spin-polarised, light settings) on 4 vCPUs, summing to 1.8 min.", "Our DFT code, r²SCAN single point, 4 runs (16 atoms, 128 k-points, spin-polarised, light settings): 6 to 22 s each on 16 vCPUs, summing to 52 s.", "Our DFT code, r²SCAN relaxation (8 atoms, 338 k-points, 6 steps): 13 s on 16 vCPUs (Intel Xeon).", "Our DFT code, r²SCAN single point with band energies (8 atoms, 392 k-points, bands at 156 k-points): 12 s on 16 vCPUs (Intel Xeon).", "Our DFT code, r²SCAN single point with density of states (8 atoms, 121 k-points, 968-point k-mesh for the density of states): 25 s on 4 vCPUs (Intel Xeon).", "Our DFT code, r²SCAN+SOC single point with density of states (8 atoms, 121 k-points, 968-point k-mesh for the density of states): 13 s on 16 vCPUs (AMD EPYC).", "Together these used 34 vCPU-minutes."]}}